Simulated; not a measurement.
{"formula": "Hf2ZrNi4Sb4", "space_group": "I-42m", "property": "band gap under pressure", "method": {"name": "r²SCAN, from cells of slightly less and more volume with the shape and atoms relaxed, at 0 K", "program": "dft", "known_error": "In our tests of r²SCAN on nine mostly stiff crystals without moments, the gap's dE/d ln V was on average 1.0 eV from the measured one and its dE/dP 7 meV per GPa, though a soft crystal's error per GPa can be many times that."}, "notes": ["The slopes leave out spin–orbit coupling, which can change them."], "caution": "Some of these results are doubtful; see the notes after them.", "values": {"gap_slope_with_pressure_meV_per_GPa": 1.3, "gap_slope_with_log_volume_eV": -0.16, "least_direct_gap_slope_with_log_volume_eV": -0.5, "hydrostatic_bulk_modulus_GPa": 120}, "structure": {"cell": {"a": 6.053, "c": 11.943}, "sites": [["Hf", "4d", 0, 0.5, 0.25], ["Zr", "2a", 0, 0, 0], ["Ni", "8i", 0.2399, 0.2399, 0.1298], ["Sb", "4c", 0, 0.5, 0], ["Sb", "4e", 0, 0, 0.2631]], "relaxed_in": "r²SCAN", "starting_structure": "a calculated one from the Open Quantum Materials Database"}, "ground_state": {"method": "r²SCAN", "program": "dft", "energy_above_hull_meV_per_atom": 0, "band_gap_eV": 0.8, "band_gap_with_spin_orbit_eV": 0.8, "magnetic_order": "none"}, "notes_on_the_results": {"notes": ["With 2% less and more volume (steps of 0.02 in ln V), and the shape and atoms relaxed, the pressure changes by +2.52 and −2.30 GPa, which is a bulk modulus of 120 GPa. Each 1% of volume changes a by 0.33% and c by 0.35%.", "The r²SCAN gap changes by +3 meV when squeezed and by −4 meV when stretched, so dE/d ln V is −0.16 eV and dE/dP is 1.3 meV per GPa.", "The least direct gap changes by +8 meV when squeezed and by −12 meV when stretched, so its dE/d ln V is −0.50 eV and its dE/dP is 4.2 meV per GPa.", "A slope of under 1 eV in the volume is within the method's error, so even its sign is unsure.", "The remaining notes are on the crystal's structure and ground state.", "Without spin–orbit coupling, a narrow gap in r²SCAN of a compound of Sb, Te, Hg or Tl can be too wide as well as too narrow."]}, "run_times": {"this_property": ["r²SCAN relaxation in a fixed cell, 5 runs (11 atoms, 200 k-points): from 12 s (1 step) to 22 s (4 steps) on 16 vCPUs (AMD EPYC), summing to 78 s.", "r²SCAN single point with band energies, 3 runs (11 atoms, 5×5×5 k-mesh): from 32 s (bands at 34 k-points) to 33 s (bands at 40 k-points) on 4 vCPUs (AMD EPYC), summing to 98 s.", "Together these used 27 vCPU-minutes."]}}